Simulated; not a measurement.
{"formula": "Rb2KAlP2", "space_group": "Ibam", "property": "spin–orbit splittings at the band edges", "method": {"name": "r²SCAN with spin–orbit coupling", "program": "dft", "known_error": "In our tests on 11 semiconductors with no atom heavier than tellurium, r²SCAN's split-off energies were typically 5% under the measured ones (in Carrier and Wei, arXiv:cond-mat/0403409), while its gaps are usually too narrow, and its spin splittings have had only one test against measurement (Sakano et al., arXiv:1205.3005)."}, "notes": ["The bands, and so the gap, were made self-consistent with spin–orbit coupling, with no atom moved.", "The crystal has an inversion, which with time reversal keeps every level twofold, so no band's spins are split.", "The remaining notes are on the crystal's structure and ground state.", "The gap in r²SCAN+rVV10 is typically 20 to 30% too narrow, by our tests."], "values": {"r²SCAN_gap_without_the_coupling_eV": 1.31, "r²SCAN_gap_with_the_coupling_eV": 1.31, "valence_top_at": "Γ", "conduction_bottom_at": "Γ", "valence_spin_splitting_meV": 0, "valence_spin_splitting_coefficient_α_eV_Å": 0, "conduction_spin_splitting_meV": 0, "conduction_spin_splitting_coefficient_α_eV_Å": 0}, "structure": {"cell": {"a": 7.476, "b": 14.751, "c": 6.467}, "sites": [["Rb", "8j", 0.2312, 0.3214, 0], ["K", "4a", 0, 0, 0.25], ["Al", "4b", 0.5, 0, 0.25], ["P", "8j", 0.1759, 0.5869, 0]], "relaxed_in": "r²SCAN+rVV10", "starting_structure": "a calculated one, made by putting other elements into a structure from the Materials Project or the Crystallography Open Database and relaxing it with the learned potential PET-OMat"}, "ground_state": {"method": "r²SCAN+rVV10", "program": "dft", "energy_above_hull_meV_per_atom": 0, "magnetic_order": "none"}, "notes_on_the_results": {"notes": ["Without the coupling, neither edge is a threefold level that lies clear of the other bands, so no split-off energy is given."]}, "run_times": {"this_property": ["r²SCAN single point, 2 runs (12 atoms): 15 s (32 k-points) and 18 s (120 k-points) on 4 vCPUs (Intel Xeon).", "r²SCAN single point with band energies (12 atoms, 32 k-points, bands at 60 k-points): 8 s on 16 vCPUs (Intel Xeon).", "r²SCAN single point with band energies (12 atoms, 32 k-points, bands at 9 k-points): 18 s on 4 vCPUs (Intel Xeon).", "r²SCAN+SOC single point with band energies (12 atoms, 32 k-points, with a search for the band edges over many further k-points): 10 s on 16 vCPUs (Intel Xeon).", "Together these used 8.2 vCPU-minutes."]}}